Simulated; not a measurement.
{"formula": "FrK2CrO4", "space_group": "I-42m", "property": "effective masses", "method": {"name": "r²SCAN+U without spin–orbit coupling or phonons, as the bare bands' conductivity masses, averaged over each edge's carriers at 300 K", "program": "The DFT code and BoltzTraP2 26.3.1"}, "notes": ["A carrier's mass is the harmonic mean over directions.", "The distance to the next band is the least at one k-point, among the states within 0.1 eV of the edge.", "A density-of-states mass is that of one band with both spins which would hold as many carriers.", "The moments are held in their order, which a real crystal may have lost at 300 K. Another order, even of nearly the same energy, can halve or double a heavy mass.", "These masses can depend strongly on the U, and with the same U two codes differed by a quarter in one of our tests. Real carriers in such a crystal may hop as small polarons, which are left out.", "Coordinates of k are in the reciprocal axes of the conventional cell.", "The remaining notes are on the crystal's structure and ground state.", "Nearly all the compounds of Fr from which the hull is built are copies of like elements' compounds, so a missing competing phase is likelier than usual.", "r²SCAN+U can choose the wrong magnetic order, or give one to a crystal that really has none."], "caution": "Some of these results are doubtful; see the notes after them.", "values": {"electron_mass_mₑ": 2.7, "electron_masses_by_direction_mₑ": {"in the ab plane": 2.3, "along c": 4.2}, "electron_density_of_states_mass_mₑ": 1.6, "effective_density_of_conduction_states_at_300_K_per_cm3": 4.9e+19, "conduction_bottom_at": "zone-boundary point k = (0, 0, 1)", "distance_to_the_next_conduction_band_of_its_spin_eV": 1.69, "distance_to_the_conduction_bottom_of_the_other_spin_eV": 0.86, "hole_mass_mₑ": 4.8, "hole_masses_by_direction_mₑ": {"in the ab plane": 5.4, "along c": 4.0}, "hole_density_of_states_mass_mₑ": 6.1, "effective_density_of_valence_states_at_300_K_per_cm3": 3.7e+20, "valence_top_at": "zone-boundary point k = (0.5, 0, 0.5)", "distance_to_the_next_valence_band_of_its_spin_eV": 2.38, "distance_to_the_valence_top_of_the_other_spin_eV": 2.36}, "structure": {"cell": {"a": 6.404, "c": 7.877}, "sites": [["Fr", "2a", 0, 0, 0], ["K", "4d", 0, 0.5, 0.25], ["Cr", "2b", 0, 0, 0.5], ["O", "8i", 0.158, 0.158, 0.3818]], "relaxed_in": "r²SCAN+U (U = 1 eV on Cr)", "starting_structure": "a guess, made by putting other elements into another crystal's structure, with its cell estimated from like compounds, by learned potentials and a fit to DFT's volumes"}, "ground_state": {"method": "r²SCAN+U", "program": "dft", "energy_above_hull_meV_per_atom": 19, "magnetic_order": "ferromagnetic", "kind_of_order_is_decided_in_this_method": false}, "notes_on_the_results": {"notes": ["The gap of these bands, 0.45 eV, is well under HSE06's, 2.20, but HSE06 can overstate the gaps of such compounds, so either may be the nearer.", "The real crystal may be a metal, without these band edges.", "The remaining notes are on the crystal's structure and ground state.", "The magnetic order is undecided, since the lowest states are too close to rank with confidence.", "The gap depends on the order: in r²SCAN+U and on the same k-points, another state, with opposed spins and no net moment, has a gap that is 0.19 eV wider.", "In our tests on oxides of tetravalent or pentavalent Cr, so narrow a gap in r²SCAN with a U was typically a quarter of HSE06's. So it may be several times too narrow, though the only one that we could set against measurement was too wide."], "on_the_method": {"known_error": "We have no test on magnets or on bands as narrow as its holes', whose masses depend strongly on the functional and the U, and whose real carriers often hop as small polarons."}}, "run_times": {"this_property": ["r²SCAN+U single point with band energies, 2 runs (8 atoms, 6×6×6 k-mesh, spin-polarised): 60 s (bands at 40 k-points) and 63 s (bands at 14 k-points) on 4 vCPUs (Intel Xeon).", "r²SCAN+U single point with band energies, 3 runs (8 atoms, 6×6×6 k-mesh, spin-polarised): from 38 s (bands at 225 k-points) to 73 s (bands at 320 k-points) on 16 vCPUs (Intel Xeon), summing to 3.0 min.", "BoltzTraP2, band interpolation and Boltzmann transport (8 atoms, 2 bands, 239 irreducible k-points): 4 s on 4 vCPUs (Intel Xeon).", "Together these used 56 vCPU-minutes."]}}